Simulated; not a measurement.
{"formula": "Mg2Sn", "space_group": "Fm-3m", "property": "relaxed structure and ground state", "method": {"name": "BEEF-vdW", "program": "VASP 6.6.1", "in_general": "The crystal is relaxed with density functional theory in VASP, a plane-wave PAW code, using BEEF-vdW, a nonlocal van der Waals functional that was trained on molecules, solids and surfaces, with spin. DFT starts from a learned potential's guess (PET-MAD or PET-OMat) where that lies near the starting structure, and from the starting structure too where the guess goes far. A few collinear magnetic orders are tried wherever a moment survives, and the relaxation keeps the starting symmetry unless such an order lowers it. All this is at 0 K, for perfectly ordered crystals, without zero-point energy, spin–orbit coupling or a Hubbard U. VASP gives the energies, forces and stresses, and our own optimiser moves the atoms and the cell, with the stress corrected for the finite cutoff."}, "values": {"volume_Å3_per_atom": 26.85, "density_g_per_cm3": 3.45, "formation_energy_eV_per_atom": -0.151, "band_gap_eV": 0.0, "magnetic_order": "none"}, "structure": {"cell": {"a": 6.855}, "sites": [["Mg", "8c", 0.25, 0.25, 0.25], ["Sn", "4a", 0, 0, 0]], "relaxed_in": "BEEF-vdW", "starting_structure": "a measured one from the Crystallography Open Database", "before_relaxation": {"space_group": "Fm-3m", "cell": {"a": 6.759}, "sites": [["Mg", "8c", 0.25, 0.25, 0.25], ["Sn", "4a", 0, 0, 0]]}}, "measured": ["Measured at an unlisted temperature: a = 6.759 Å (Brauer and Tiesler, Zeitschrift für anorganische und allgemeine Chemie 262, 319, 1950; COD 1537878). The relaxed volume is 4.3% larger."], "notes_on_the_results": {"notes": ["Relaxed Mg₂Sn: space group Fm-3m, 3 atoms in the primitive cell, 26.85 Å³ per atom, 3.45 g/cm³", "Neighbours: Mg has 4 Sn at 2.97 Å and 6 Mg at 3.43 Å. Sn has 8 Mg at 2.97 Å [cube].", "Formation energy: −0.151 eV per atom, from hcp Mg (space group P6_3/mmc) and grey Sn (space group Fd-3m).", "Magnetism: no moments survive from a start with parallel spins.", "Band gap (BEEF-vdW): none, as the valence and conduction bands overlap, by at least 0.22 eV. The density of states at the Fermi level, averaged over about 0.1 eV, is 0.09 per eV per atom."]}, "run_times": {"this_calculation": ["VASP, BEEF-vdW single point (3 atoms, 4×4×4 k-mesh, spin-polarised, light settings): 21 s on 16 vCPUs (Intel Xeon).", "The learned potential PET-OMat, finite-difference Hessian to precondition DFT's relaxation, 2 runs (3 atoms): 8 to 9 s each on 4 vCPUs (AMD EPYC).", "VASP, BEEF-vdW relaxation, 2 runs (3 atoms, 3 steps): 43 s (6×6×6 k-mesh) and 82 s (11×11×11 k-mesh) on 16 vCPUs (Intel Xeon).", "VASP, BEEF-vdW single point with band energies (3 atoms, 8×8×8 k-mesh, bands at 259 k-points): 77 s on 16 vCPUs (AMD EPYC).", "Together these used 61 vCPU-minutes."]}}